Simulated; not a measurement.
{"formula": "Rb2K3InPb8", "space_group": "R-3m", "property": "spin–orbit splittings at the band edges", "method": {"name": "r²SCAN with spin–orbit coupling", "program": "dft", "known_error": "In our tests on 11 semiconductors with no atom heavier than tellurium, r²SCAN's split-off energies were typically 5% under the measured ones (in Carrier and Wei, arXiv:cond-mat/0403409), while its gaps are usually too narrow, and its spin splittings have had only one test against measurement (Sakano et al., arXiv:1205.3005)."}, "notes": ["The bands, and so the gap, were made self-consistent with spin–orbit coupling, with no atom moved.", "The crystal has an inversion, which with time reversal keeps every level twofold, so no band's spins are split.", "Coordinates of k are in the reciprocal axes of the conventional cell.", "The remaining notes are on the crystal's structure and ground state.", "The ground state's two gaps alone don't show whether spin–orbit coupling has inverted the bands.", "Without spin–orbit coupling, the gap in r²SCAN of a compound of Pb, Bi or Po can be far wider than the real one, as it is in PbTe and Bi₂Te₃."], "caution": "Some of these results are doubtful; see the notes after them.", "structure": {"cell": {"a": 7.018, "c": 38.534}, "sites": [["Rb", "6c", 0, 0, 0.2799], ["K", "3a", 0, 0, 0], ["K", "6c", 0, 0, 0.181], ["In", "3b", 0, 0, 0.5], ["Pb", "6c", 0, 0, 0.3746], ["Pb", "18h", 0.1589, 0.8411, 0.5639]], "relaxed_in": "r²SCAN", "starting_structure": "a calculated one, made by putting other elements into a structure from the Materials Project or the Crystallography Open Database and relaxing it with the learned potential PET-OMat"}, "values": {"r²SCAN_gap_without_the_coupling_eV": 0.21, "r²SCAN_gap_with_the_coupling_eV": 0.34, "valence_top_at": "zone-boundary point k = (0.5, 0, 0.5)", "conduction_bottom_at": "zone-boundary point k = (0.5, 0, 0.5)", "valence_spin_splitting_meV": 0, "valence_spin_splitting_coefficient_α_eV_Å": 0, "conduction_spin_splitting_meV": 0, "conduction_spin_splitting_coefficient_α_eV_Å": 0}, "ground_state": {"method": "r²SCAN", "program": "dft", "energy_above_hull_meV_per_atom": 5, "magnetic_order": "none"}, "notes_on_the_results": {"notes": ["In so narrow a gap the coupling may have inverted the bands, which this calculation doesn't check.", "Without the coupling, the conduction edge at the zone-boundary point k = (0.5, 0, 0.5) has three levels within 381 meV. With it, the second pair of levels there lies 325 meV higher than the first, and the third 479 meV higher. The closest fit to one threefold level has a split-off energy of 284 meV. That doesn't count as a value, since levels so far apart may be unrelated, and fit by chance.", "Without the coupling, the valence edge isn't a threefold level that lies clear of the other bands, so it gets no split-off energy."]}, "run_times": {"this_property": ["r²SCAN+SOC single point with band energies (14 atoms, 32 k-points, with a search for the band edges over many further k-points): 14 s on 16 vCPUs (AMD EPYC)."]}}